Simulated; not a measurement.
{"formula": "C14H13N3O8", "space_group": "P-1", "property": "electric field gradients and quadrupole couplings", "method": {"name": "r²SCAN+rVV10", "program": "dft", "known_error": "In our tests on 74 crystals, 83 quadrupole couplings of various elements lay typically 10% from the measured ones, and within 25% four times in five, though small ones can be far off."}, "notes": ["The gradients are for atoms at rest. Vzz is the tensor's principal value of largest size. A coupling is the size of eQVzz/h, for the isotope's tabulated quadrupole moment Q (Stone, IAEA, INDC(NDS)-0833, 2021). A site's number counts its element's sites in the structure's order.", "Our tests had no ²H, and no ¹⁴N in a molecule. Where water or a CH₃, NH₃ or NH₄ group turns, a measured coupling is an average, and can be far smaller."], "caution": "Some of these results are doubtful; see the notes after them.", "structure": {"cell": {"a": 6.664, "b": 7.973, "c": 13.224, "alpha": 75.32, "beta": 89.46, "gamma": 78.51}, "sites": [["C", "2i", 0.023, 0.0067, 0.1681], ["C", "2i", 0.04, 0.4523, 0.33], ["C", "2i", 0.0459, 0.0615, 0.7337], ["C", "2i", 0.0398, 0.5446, 0.7682], ["C", "2i", 0.0532, 0.9455, 0.3574], ["C", "2i", 0.057, 0.5245, 0.1426], ["C", "2i", 0.1951, 0.0823, 0.1583], ["C", "2i", 0.219, 0.5178, 0.3356], ["C", "2i", 0.2229, 0.0217, 0.3492], ["C", "2i", 0.2354, 0.5893, 0.1487], ["C", "2i", 0.2679, 0.1489, 0.0556], ["C", "2i", 0.2955, 0.0907, 0.2509], ["C", "2i", 0.3175, 0.5864, 0.2464], ["C", "2i", 0.3232, 0.6542, 0.0474], ["H", "2i", -0.0055, 0.526, 0.0674], ["H", "2i", 0.0027, 0.1108, 0.567], ["H", "2i", 0.058, 0.9985, 0.9011], ["H", "2i", 0.1654, 0.669, 0.5889], ["H", "2i", 0.1849, 0.1409, 0.9868], ["H", "2i", 0.2024, 0.484, 0.4846], ["H", "2i", 0.2349, 0.623, 0.8416], ["H", "2i", 0.3041, 0.0262, 0.4187], ["H", "2i", 0.4022, 0.7708, 0.6388], ["H", "2i", 0.4549, 0.6348, 0.2564], ["H", "2i", 0.4638, 0.6833, 0.5487], ["H", "2i", 0.4386, 0.2631, 0.8878], ["H", "2i", 0.49, 0.2037, 0.1698], ["O", "2i", 0.0451, 0.6126, 0.58], ["O", "2i", 0.2103, 0.6115, 0.7706], ["O", "2i", 0.2447, 0.6473, 0.9645], ["O", "2i", 0.2779, 0.2112, 0.6397], ["O", "2i", 0.3016, 0.5094, 0.431], ["O", "2i", 0.3026, 0.1485, 0.8091], ["O", "2i", 0.3543, 0.765, 0.571], ["O", "2i", 0.4589, 0.1646, 0.2461], ["N", "2i", 0.2185, 0.1459, 0.7261], ["N", "2i", 0.4299, 0.2156, 0.0481], ["N", "2i", 0.4942, 0.7249, 0.046]], "relaxed_in": "r²SCAN+rVV10", "starting_structure": "a measured one from the Crystallography Open Database"}, "values": {"sites": {"C1": {"Vzz_1e21_V_per_m2": 3.15, "asymmetry": 0.07}, "C2": {"Vzz_1e21_V_per_m2": -2.69, "asymmetry": 0.53}, "C3": {"Vzz_1e21_V_per_m2": 2.74, "asymmetry": 0.84}, "C4": {"Vzz_1e21_V_per_m2": -2.96, "asymmetry": 0.31}, "C5": {"Vzz_1e21_V_per_m2": 3.59, "asymmetry": 0.28}, "C6": {"Vzz_1e21_V_per_m2": 1.88, "asymmetry": 0.16}, "C7": {"Vzz_1e21_V_per_m2": 1.49, "asymmetry": 0.55}, "C8": {"Vzz_1e21_V_per_m2": -3.02, "asymmetry": 0.52}, "C9": {"Vzz_1e21_V_per_m2": 2.37, "asymmetry": 0.31}, "C10": {"Vzz_1e21_V_per_m2": -1.47, "asymmetry": 0.97}, "C11": {"Vzz_1e21_V_per_m2": 2.38, "asymmetry": 0.48}, "C12": {"Vzz_1e21_V_per_m2": -3.63, "asymmetry": 0.4}, "C13": {"Vzz_1e21_V_per_m2": 1.74, "asymmetry": 0.18}, "C14": {"Vzz_1e21_V_per_m2": 3.15, "asymmetry": 0.81}, "H1": {"Vzz_1e21_V_per_m2": 2.93, "asymmetry": 0.06, "isotope": "2H", "quadrupole_coupling_size_MHz": 0.203, "highest_NQR_line_MHz": 0.155}, "H2": {"Vzz_1e21_V_per_m2": 2.83, "asymmetry": 0.04, "isotope": "2H", "quadrupole_coupling_size_MHz": 0.196, "highest_NQR_line_MHz": 0.149}, "H3": {"Vzz_1e21_V_per_m2": 2.96, "asymmetry": 0.05, "isotope": "2H", "quadrupole_coupling_size_MHz": 0.205, "highest_NQR_line_MHz": 0.156}, "H4": {"Vzz_1e21_V_per_m2": 2.2, "asymmetry": 0.16, "isotope": "2H", "quadrupole_coupling_size_MHz": 0.152, "highest_NQR_line_MHz": 0.12}, "H5": {"Vzz_1e21_V_per_m2": 2.69, "asymmetry": 0.09, "isotope": "2H", "quadrupole_coupling_size_MHz": 0.186, "highest_NQR_line_MHz": 0.143}, "H6": {"Vzz_1e21_V_per_m2": 3.69, "asymmetry": 0.15, "isotope": "2H", "quadrupole_coupling_size_MHz": 0.255, "highest_NQR_line_MHz": 0.201}, "H7": {"Vzz_1e21_V_per_m2": 3.22, "asymmetry": 0.16, "isotope": "2H", "quadrupole_coupling_size_MHz": 0.222, "highest_NQR_line_MHz": 0.175}, "H8": {"Vzz_1e21_V_per_m2": 2.83, "asymmetry": 0.07, "isotope": "2H", "quadrupole_coupling_size_MHz": 0.196, "highest_NQR_line_MHz": 0.15}, "H9": {"Vzz_1e21_V_per_m2": 3.94, "asymmetry": 0.12, "isotope": "2H", "quadrupole_coupling_size_MHz": 0.272, "highest_NQR_line_MHz": 0.212}, "H10": {"Vzz_1e21_V_per_m2": 2.83, "asymmetry": 0.11, "isotope": "2H", "quadrupole_coupling_size_MHz": 0.195, "highest_NQR_line_MHz": 0.152}, "H11": {"Vzz_1e21_V_per_m2": 3.8, "asymmetry": 0.11, "isotope": "2H", "quadrupole_coupling_size_MHz": 0.262, "highest_NQR_line_MHz": 0.204}, "H12": {"Vzz_1e21_V_per_m2": 3.13, "asymmetry": 0.22, "isotope": "2H", "quadrupole_coupling_size_MHz": 0.216, "highest_NQR_line_MHz": 0.174}, "H13": {"Vzz_1e21_V_per_m2": 2.33, "asymmetry": 0.24, "isotope": "2H", "quadrupole_coupling_size_MHz": 0.161, "highest_NQR_line_MHz": 0.131}, "O1": {"Vzz_1e21_V_per_m2": 14.4, "asymmetry": 0.52, "isotope": "17O", "quadrupole_coupling_size_MHz": 8.91, "highest_NQR_line_MHz": 2.55}, "O2": {"Vzz_1e21_V_per_m2": 15.2, "asymmetry": 0.67, "isotope": "17O", "quadrupole_coupling_size_MHz": 9.43, "highest_NQR_line_MHz": 2.64}, "O3": {"Vzz_1e21_V_per_m2": -14.6, "asymmetry": 0.47, "isotope": "17O", "quadrupole_coupling_size_MHz": 9.04, "highest_NQR_line_MHz": 2.61}, "O4": {"Vzz_1e21_V_per_m2": -22.2, "asymmetry": 0.69, "isotope": "17O", "quadrupole_coupling_size_MHz": 13.7, "highest_NQR_line_MHz": 3.82}, "O5": {"Vzz_1e21_V_per_m2": 15.0, "asymmetry": 0.83, "isotope": "17O", "quadrupole_coupling_size_MHz": 9.28, "highest_NQR_line_MHz": 2.53}, "O6": {"Vzz_1e21_V_per_m2": -20.4, "asymmetry": 0.94, "isotope": "17O", "quadrupole_coupling_size_MHz": 12.7, "highest_NQR_line_MHz": 3.38}, "O7": {"Vzz_1e21_V_per_m2": -13.6, "asymmetry": 0.83, "isotope": "17O", "quadrupole_coupling_size_MHz": 8.42, "highest_NQR_line_MHz": 2.29}, "O8": {"Vzz_1e21_V_per_m2": 13.1, "asymmetry": 0.43, "isotope": "17O", "quadrupole_coupling_size_MHz": 8.14, "highest_NQR_line_MHz": 2.36}, "N1": {"Vzz_1e21_V_per_m2": -2.43, "asymmetry": 0.41, "Vzz_axis": "at 57° to its shortest bond (to O)", "isotope": "14N", "quadrupole_coupling_size_MHz": 1.2, "highest_NQR_line_MHz": 1.02}, "N2": {"Vzz_1e21_V_per_m2": -9.75, "asymmetry": 0.47, "Vzz_axis": "at 45° to its shortest bond (to C)", "isotope": "14N", "quadrupole_coupling_size_MHz": 4.82, "highest_NQR_line_MHz": 4.19}, "N3": {"Vzz_1e21_V_per_m2": -8.8, "asymmetry": 0.71, "Vzz_axis": "at 89° to the line to its nearest atom, an H", "isotope": "14N", "quadrupole_coupling_size_MHz": 4.35, "highest_NQR_line_MHz": 4.04}}}, "ground_state": {"method": "r²SCAN+rVV10", "program": "dft", "energy_above_hull_meV_per_atom": 308, "magnetic_order": "none"}, "notes_on_the_results": {"notes": ["By Löwdin's projections, N1's p orbital along the axis of Vzz holds 1.13 electrons, and the two across it 1.06 each on average; N2's p orbital along the axis of Vzz holds 1.53 electrons, and the two across it 1.13 each on average; N3's p orbital along the axis of Vzz holds 1.58 electrons, and the two across it 1.18 each on average. These counts move charge from anions to cations, so they compare only between sites with like neighbours, and to about 0.03 electron. In our tests such counts followed large changes of a gradient, but not always those of about 10%.", "Where the asymmetry is near 1, Vzz's sign and axis say little.", "The remaining notes are on the crystal's structure and ground state.", "Its volume ends 5% smaller than in the measured structure from which it began. The calculation leaves out thermal and zero-point expansion.", "In our tests on crystals of molecules, so narrow a gap in r²SCAN+rVV10 was typically 25 to 40% narrower than HSE06's, which may itself be too narrow."]}, "run_times": {"this_property": ["r²SCAN+rVV10 single point with electric field gradients (76 atoms, 72 k-points): 51 s on 16 vCPUs (Intel Xeon).", "r²SCAN+rVV10 single point (76 atoms, 72 k-points): 2.1 min on 16 vCPUs (Intel Xeon).", "Together these used 47 vCPU-minutes."]}}